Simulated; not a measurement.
{"formula": "La2Cu4ZnGe3", "space_group": "P-4m2", "property": "electric field gradients and quadrupole couplings", "method": {"name": "r²SCAN", "program": "dft", "known_error": "In our tests on 74 crystals, 83 quadrupole couplings of various elements lay typically 10% from the measured ones, and within 25% four times in five, though small ones can be far off."}, "notes": ["The gradients are for atoms at rest. Vzz is the tensor's principal value of largest size. A coupling is the size of eQVzz/h, for the isotope's tabulated quadrupole moment Q (Stone, IAEA, INDC(NDS)-0833, 2021). A site's number counts its element's sites in the structure's order."], "caution": "Some of these results are doubtful; see the notes after them.", "structure": {"cell": {"a": 4.229, "c": 10.054}, "sites": [["La", "2g", 0, 0.5, 0.2435], ["Cu", "1a", 0, 0, 0], ["Cu", "1b", 0.5, 0.5, 0], ["Cu", "2g", 0, 0.5, 0.6279], ["Zn", "1c", 0.5, 0.5, 0.5], ["Ge", "1d", 0, 0, 0.5], ["Ge", "2g", 0, 0.5, 0.8697]], "relaxed_in": "r²SCAN", "starting_structure": "a calculated one from the Alexandria database"}, "values": {"sites": {"La": {"Vzz_1e21_V_per_m2": 6.16, "asymmetry": 0.69, "isotope": "139La", "quadrupole_coupling_size_MHz": 30.7, "highest_NQR_line_MHz": 6.24}, "Cu1": {"Vzz_1e21_V_per_m2": -1.02, "asymmetry": 0.0, "Vzz_axis": "along c", "isotope": "63Cu", "quadrupole_coupling_size_MHz": 5.43, "highest_NQR_line_MHz": 2.71}, "Cu2": {"Vzz_1e21_V_per_m2": -0.75, "asymmetry": 0.0, "Vzz_axis": "along c", "isotope": "63Cu", "quadrupole_coupling_size_MHz": 3.97, "highest_NQR_line_MHz": 1.99}, "Cu3": {"Vzz_1e21_V_per_m2": 1.72, "asymmetry": 0.06, "Vzz_axis": "at right angles to c", "isotope": "63Cu", "quadrupole_coupling_size_MHz": 9.16, "highest_NQR_line_MHz": 4.58}, "Zn": {"Vzz_1e21_V_per_m2": -2.39, "asymmetry": 0.0, "isotope": "67Zn", "quadrupole_coupling_size_MHz": 7.04, "highest_NQR_line_MHz": 2.11}, "Ge1": {"Vzz_1e21_V_per_m2": -8.62, "asymmetry": 0.0, "isotope": "73Ge", "quadrupole_coupling_size_MHz": 40.9, "highest_NQR_line_MHz": 6.81}, "Ge2": {"Vzz_1e21_V_per_m2": 2.93, "asymmetry": 0.27, "isotope": "73Ge", "quadrupole_coupling_size_MHz": 13.9, "highest_NQR_line_MHz": 2.3}}}, "ground_state": {"method": "r²SCAN", "program": "dft", "energy_above_hull_meV_per_atom": 16, "magnetic_order": "none"}, "notes_on_the_results": {"notes": ["By Löwdin's projections, Cu1's d orbitals hold 9.69 electrons, and dxy + dx²−y² − (dxz + dyz)/2 − dz² is +0.03, with z along the axis of Vzz; Cu2's d orbitals hold 9.69 electrons, and dxy + dx²−y² − (dxz + dyz)/2 − dz² is +0.01, with z along the axis of Vzz; Cu3's d orbitals hold 9.70 electrons, and dxy + dx²−y² − (dxz + dyz)/2 − dz² is −0.02, with z along the axis of Vzz. These counts move charge from anions to cations, so they compare only between sites with like neighbours, and to about 0.03 electron. A positive imbalance makes Vzz more positive, but uneven p orbitals, which aren't counted, often outweigh it.", "At La, Zn, Ge1 and Ge2, a coarser mesh of k-points may change the gradient by up to a quarter, or by 0.04 × 10²¹ V/m² where it is small."]}, "run_times": {"this_property": ["r²SCAN single point with electric field gradients (10 atoms, 2,250 k-points): 40 s on 16 vCPUs (AMD EPYC).", "r²SCAN single point with electric field gradients (10 atoms, 1,024 k-points): 79 s on 4 vCPUs (AMD EPYC).", "r²SCAN single point (10 atoms, 486 k-points): 61 s on 4 vCPUs (AMD EPYC).", "Together these used 20 vCPU-minutes."]}}